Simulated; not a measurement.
{"formula": "ScAu2In", "space_group": "Fm-3m", "property": "electron–phonon coupling and superconductivity", "method": {"name": "An attempt at harmonic phonons and their coupling to the electrons by linear response in PBEsol, with spin–orbit coupling", "program": "dft", "known_error": "In our tests on 11 heavy superconductors it gave 0.4 to 3.4 times the measured transition temperatures, and typically 0.8 times."}, "notes": ["The second relaxation has no spin–orbit coupling.", "It's in PBEsol since we don't run r²SCAN's linear response with spin–orbit coupling."], "values": {"electron_phonon_coupling_lambda": null, "superconducting_temperature_K": null}, "structure": {"cell": {"a": 6.738}, "sites": [["Sc", "4a", 0, 0, 0], ["Au", "8c", 0.25, 0.25, 0.25], ["In", "4b", 0.5, 0.5, 0.5]], "relaxed_in": "r²SCAN", "starting_structure": "a measured one from the Crystallography Open Database"}, "ground_state": {"method": "r²SCAN", "program": "dft", "energy_above_hull_meV_per_atom": 17, "magnetic_order": "none"}, "notes_on_the_results": {"notes": ["No value is given. In PBEsol it has an imaginary harmonic phonon, of 1.1i meV at q = (1, 0, 0) in the reciprocal axes of the cell that is given, which is small enough to be an error of the meshes or the functional. Over the two modes of that frequency, Au has 66% of the atoms' mean square displacement, In 23% and Sc 11%. Of the mean square motion between Au and its nearest neighbours (Sc and In), 2% is along the bonds and the rest across them. There were 2 runs, in which the phonons' mesh, the k-points and the Fermi surface's mesh stood for supercells of the following widths. At 12, 35 and 116 Å, a calculated phonon was imaginary, at 1.7i meV. At 12, 46 and 116 Å, a calculated phonon was imaginary, at 1.1i meV. For the linear response, the crystal was first relaxed again in PBEsol, where its volume is 2.3% smaller."]}, "run_times": {"this_property": ["PBEsol single point (4 atoms, 5×5×5 k-mesh): 4 s on 4 vCPUs (Intel Xeon).", "PBEsol relaxation, 2 runs (4 atoms, 4 steps): 9 s (8×8×8 k-mesh) and 17 s (14×14×14 k-mesh) on 4 vCPUs (Intel Xeon).", "PBEsol+SOC DFPT electron–phonon coupling with its ground state, Boltzmann resistivity and Eliashberg equations, completed despite an imaginary phonon, 2 runs (4 atoms, 16-point q-mesh, 16,000-point fine k- and q-mesh): 35 min (1,024 k-points) and 52 min (432 k-points) on 60 vCPUs (Intel Xeon).", "Together these used 87 vCPU-hours."]}}